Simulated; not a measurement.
{"formula": "HfFe2Si2", "space_group": "Pbcm", "property": "magnetic moments under pressure", "method": {"name": "r²SCAN, from cells of slightly less and more volume with the shape and atoms relaxed, at 0 K", "program": "dft", "known_error": "In our tests of r²SCAN on three strongly magnetic metals, the net moment's fall with pressure was within 12% of the measured one in two of them, but three times too small in YFe₂, and in 29 crystals whose d ln m/d ln V was 1 or more, another meta-GGA found no magnetic order in half, and typically differed by a factor of two in the rest."}, "notes": ["The values leave out spin–orbit coupling.", "The remaining notes are on the crystal's structure and ground state.", "r²SCAN can give a metal moments that are too large, or that the real one lacks, and can choose the wrong order."], "structure": {"cell": {"a": 7.42, "b": 7.1, "c": 4.992}, "sites": [["Hf", "4d", 0.2476, 0.1005, 0.25], ["Fe", "4c", 0.6135, 0.25, 0], ["Fe", "4d", 0.1103, 0.4865, 0.25], ["Si", "4c", 0.9425, 0.25, 0], ["Si", "4d", 0.4162, 0.4501, 0.25]], "relaxed_in": "r²SCAN", "starting_structure": "a calculated one from the Materials Project"}, "values": {"log_moment_slope_with_log_volume": 2.64, "hydrostatic_bulk_modulus_GPa": 171}, "ground_state": {"method": "r²SCAN", "program": "dft", "energy_above_hull_meV_per_atom": 0, "magnetic_order": "antiferromagnetic"}, "notes_on_the_results": {"notes": ["With 2% less and more volume (steps of 0.02 in ln V), and the shape and atoms relaxed, in the same magnetic order, the pressure changes by +3.59 and −3.24 GPa, which is a bulk modulus of 171 GPa. Each 1% of volume changes a by 0.30%, b by 0.35% and c by 0.35%.", "The integral of the spin density's size, which is 0.81 μB per atom, changes by −5.29% when squeezed and by +5.27% when stretched, so d ln m/d ln V is 2.64."]}, "run_times": {"this_property": ["r²SCAN relaxation in a fixed cell, 6 runs (20 atoms, 350 k-points, spin-polarised): from 2.1 min (2 steps) to 3.2 min (4 steps) on 16 vCPUs (AMD EPYC), summing to 16 min."]}}